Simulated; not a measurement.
{"formula": "BaMnO3", "space_group": "P6_3/mmc", "property": "the band gap in LAK, TASK, mTASK or HLE17, semilocal stand-ins for a hybrid", "method": {"name": "a meta-GGA made for gaps, starting from the crystal as relaxed in r²SCAN+U (U = 1.7 eV on Mn)", "program": "VASP 6.6.1", "settings": {"functional": "HLE17"}, "run_in": "HLE17", "in_general": "Each meta-GGA is self-consistent on the ground state's structure and magnetic order, without spin–orbit coupling. In our tests against measured gaps, mean errors for s–p semiconductors and wide-gap insulators were: TASK +0.1 and −0.5 eV, mTASK +0.4 and +0.5, LAK −0.2 and −2.4, HLE17 −0.3 and −1.7, and r²SCAN −0.6 and −2.5. All were low for oxides with empty d shells, and TASK averaged −0.7 in oxides and fluorides. VASP gives the levels, and our own scripts find the band edges. Any check in GPAW calls Libxc through a wrapper of our own for LAK and HLE17, and makes some of its PAW files afresh.", "caveats": ["HLE17's authors scaled its exchange and correlation empirically, partly to match semiconductors' measured band gaps, and this crystal may have been among those used."]}, "structure": {"cell": {"a": 5.715, "c": 4.842}, "sites": [["Ba", "2c", "1/3", "2/3", 0.25], ["Mn", "2a", 0, 0, 0], ["O", "6h", 0.8517, 0.7034, 0.25]], "relaxed_in": "r²SCAN+U (U = 1.7 eV on Mn)", "starting_structure": "a calculated one from the Materials Project"}, "values": {"band_gap_in_HLE17_in_eV": 2.44, "excess_of_the_least_direct_gap_over_the_band_gap_in_HLE17_in_eV": 0}, "notes_on_the_results": {"notes": ["Band gap in HLE17, by VASP, on the structure and in the magnetic order that r²SCAN+U gave: 2.44 eV, direct. That is in the zone of the magnetic cell, which is twice as large as the crystal's primitive cell and folds its bands.", "Band gap in r²SCAN+U itself, by our DFT code in the ground state: 2.75 eV, direct.", "Moments within atomic spheres in HLE17: Mn 2.67 μB (r²SCAN+U has 2.54)."]}, "run_times": {"this_calculation": ["VASP, HLE17 ground state and band-edge search, including its r²SCAN start (20 atoms, 36 k-points, spin-polarised): 26 min on 16 vCPUs (AMD EPYC)."]}}